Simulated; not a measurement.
{"formula": "Ba2MgAl3Sn4", "space_group": "P-4m2", "property": "relaxed structure and formation energy", "method": {"name": "r²SCAN", "program": "dft", "known_error": "On alloys and other crystals with few anions or none in our tests, it missed measured formation enthalpies by 0.05 eV per atom and volumes by 1.5% on average. Its competing phases and elements may have used any of our builds. Put on one zero, their energies agreed within 0.13 meV per atom in nine of ten, but about one magnetic run in fifty ended in another state."}, "notes": ["A learned potential took the relaxation's first steps, and DFT finished it. No distortion of lower symmetry was looked for, except any that an order of spins or orbitals brings, so the crystal may be unstable against one.", "The values with spin–orbit coupling rest on a further run, with no atom moved. All the others leave it out.", "The hull is built from a list of measured and predicted phases of these elements, in the same method. Most of those were relaxed by a learned potential and then loosely by DFT, which in a few left the potential's cell as it was.", "The states at the Fermi level are averaged over about 0.1 eV.", "A label such as Al1 counts that element's sites, in the structure's order.", "The formation energy is relative to bcc Ba, hcp Mg, fcc Al and grey Sn.", "Our list of phases has no other structure of this formula, so none was compared.", "r²SCAN puts grey tin, the reference for Sn, about 0.1 eV per atom too far below white tin, the metal (against the real difference in Mehl et al., arXiv:2010.07168). So a metal's formation energy can be about 0.1 eV too high for each Sn atom, as our fit to measured intermetallics also finds, with a wide scatter. That changes its energy above the hull only where elemental Sn is a competing phase."], "values": {"formation_energy_eV_per_atom": -0.406, "energy_above_hull_meV_per_atom": 52, "cohesive_energy_eV_per_atom": 3.37, "band_gap_eV": 0.0, "states_at_fermi_level_per_eV_per_atom": 0.28, "unenhanced_sommerfeld_coefficient_mJ_per_K2_per_mol_of_atoms": 0.67, "density_g_per_cm3": 5.07, "volume_Å3_per_atom": 27.97, "magnetic_order": "none", "formation_energy_with_spin_orbit_eV_per_atom": -0.406, "band_gap_with_spin_orbit_eV": 0.0, "states_at_fermi_level_with_spin_orbit_per_eV_per_atom": 0.28, "dimensions_of_bonding": 3, "is_polar": false, "nearest_neighbours_Å": {"Al–Sn": 2.74, "Mg–Sn": 2.91, "Ba–Sn": 3.68}, "neighbours": {"Ba": "8 Sn (4 at 3.68 and 4 at 3.83 Å), 2 Mg at 3.75 Å and 7 Al (2 at 3.75, 4 at 3.85 and 1 at 3.95 Å) [1 more Sn at 4.19 Å]", "Mg": "4 Sn at 2.91 Å, 4 Al at 3.59 Å and 4 Ba at 3.75 Å", "Al1": "4 Sn at 2.91 Å, 4 Mg at 3.59 Å and 4 Ba at 3.75 Å", "Al2": "5 Sn (1 at 2.74 and 4 at 2.84 Å) and 5 Ba (4 at 3.85 and 1 at 3.95 Å)", "Sn1 and Sn2": "4 Al at 2.84 Å, 4 Sn at 3.59 Å and 4 Ba at 3.68 Å", "Sn3": "3 Al (1 at 2.74 and 2 at 2.91 Å), 2 Mg at 2.91 Å and 4 Ba at 3.83 Å [1 more Ba at 4.19 Å]"}, "lowest_mixture_of_other_formulas": [{"formula": "BaSn2", "space_group": "P-3m1", "share_of_atoms": 0.45, "formation_energy_eV_per_atom": -0.696, "structure_is_from": "the Materials Project"}, {"formula": "Al", "share_of_atoms": 0.3}, {"formula": "BaMg2Sn2", "space_group": "P4/nmm", "share_of_atoms": 0.25, "formation_energy_eV_per_atom": -0.578, "structure_is_from": "the Materials Project"}], "energy_above_that_mixture_meV_per_atom": 52}, "structure": {"cell": {"a": 5.07, "c": 10.88}, "sites": [["Ba", "2g", 0, 0.5, 0.2544], ["Mg", "1a", 0, 0, 0], ["Al", "1b", 0.5, 0.5, 0], ["Al", "2g", 0, 0.5, 0.617], ["Sn", "1c", 0.5, 0.5, 0.5], ["Sn", "1d", 0, 0, 0.5], ["Sn", "2g", 0, 0.5, 0.869]], "relaxed_in": "r²SCAN", "before_relaxation": {"source": "a calculated one from the Alexandria database", "space_group": "P-4m2", "cell": {"a": 5.093, "c": 10.941}, "sites": [["Ba", "2g", 0, 0.5, 0.2534], ["Mg", "1a", 0, 0, 0], ["Al", "1b", 0.5, 0.5, 0], ["Al", "2g", 0, 0.5, 0.6167], ["Sn", "1c", 0.5, 0.5, 0.5], ["Sn", "1d", 0, 0, 0.5], ["Sn", "2g", 0, 0.5, 0.8682]]}}, "notes_on_the_results": {"notes": ["No moments survive from a start with parallel spins."]}, "run_times": {"relaxation_and_ground_state": ["The learned potential PET-MAD, first guess at the structure, which DFT may not use (10 atoms): 12 s on 4 vCPUs (AMD EPYC).", "r²SCAN single point, 4 runs (10 atoms): from 13 s (128 k-points, light settings) to 22 s (32 k-points, spin-polarised) on 4 vCPUs (AMD EPYC), summing to 70 s.", "r²SCAN relaxation, 2 runs (10 atoms): 11 s (144 k-points, 5 steps) and 16 s (294 k-points, 4 steps) on 16 vCPUs (AMD EPYC).", "r²SCAN single point with band energies (10 atoms, 192 k-points, bands at 102 k-points): 11 s on 16 vCPUs (AMD EPYC).", "r²SCAN single point with density of states (10 atoms, 64 k-points, 512-point k-mesh for the density of states): 24 s on 4 vCPUs (AMD EPYC).", "r²SCAN+SOC single point with density of states (10 atoms, 64 k-points, 512-point k-mesh for the density of states): 19 s on 16 vCPUs (AMD EPYC).", "Together these used 22 vCPU-minutes."]}}